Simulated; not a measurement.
{"formula": "Co(C13H10O3N)2·4H2O", "space_group": "P-1", "property": "a calculation that gave no result", "of": {"calculation": "an absorption spectrum", "settings": {"gap": "HSE06", "wavelength": 589, "thickness": 500}}, "method": {"name": "an absorption spectrum, for the crystal as relaxed in r²SCAN+rVV10", "program": "dft"}, "notes": ["The remaining notes are on the crystal's structure and ground state.", "Without a U, the gap in r²SCAN+rVV10 of a compound with moments on an open d shell can be several times too narrow.", "r²SCAN+rVV10 can choose the wrong magnetic order, or give one to a crystal that really has none."], "caution": "The crystal's structure or ground state is in some doubt; see the notes after the results.", "structure": {"cell": {"a": 6.194, "b": 6.866, "c": 15.363, "alpha": 98.64, "beta": 95.66, "gamma": 115}, "sites": [["N", "2i", 0.1808, 0.1291, 0.1326], ["H", "2i", 0.0003, 0.6336, 0.3078], ["H", "2i", 0.0557, 0.1349, 0.3408], ["H", "2i", 0.1375, 0.9479, 0.8194], ["H", "2i", 0.1047, 0.6784, 0.9364], ["H", "2i", 0.1477, 0.6782, 0.4682], ["H", "2i", 0.1537, 0.337, 0.9233], ["H", "2i", 0.1424, 0.181, 0.5884], ["H", "2i", 0.2702, 0.7869, 0.0314], ["H", "2i", 0.2641, 0.6954, 0.749], ["H", "2i", 0.3023, 0.5793, 0.5811], ["H", "2i", 0.299, 0.2339, 0.7505], ["H", "2i", 0.3803, 0.2867, 0.9318], ["H", "2i", 0.3838, 0.8651, 0.599], ["H", "2i", 0.483, 0.7819, 0.9031], ["Co", "1a", 0, 0, 0], ["C", "2i", 0.0563, 0.1099, 0.1999], ["C", "2i", 0.1639, 0.1546, 0.2887], ["C", "2i", 0.187, 0.6705, 0.3309], ["C", "2i", 0.2409, 0.6648, 0.1713], ["C", "2i", 0.2703, 0.6956, 0.4211], ["C", "2i", 0.3384, 0.6935, 0.2681], ["C", "2i", 0.3313, 0.2249, 0.6123], ["C", "2i", 0.4115, 0.2208, 0.309], ["C", "2i", 0.4211, 0.2033, 0.1527], ["C", "2i", 0.4186, 0.2519, 0.7021], ["C", "2i", 0.4558, 0.744, 0.5992], ["C", "2i", 0.4583, 0.7504, 0.7607], ["C", "2i", 0.4874, 0.2548, 0.5504], ["O", "2i", 0.0132, 0.5727, 0.1469], ["O", "2i", 0.199, 0.8209, 0.978], ["O", "2i", 0.2431, 0.28, 0.96], ["O", "2i", 0.3918, 0.7379, 0.1208], ["O", "2i", 0.3882, 0.2325, 0.4644]], "relaxed_in": "r²SCAN+rVV10", "starting_structure": "a measured one from the Crystallography Open Database"}, "ground_state": {"method": "r²SCAN+rVV10", "program": "dft", "energy_above_hull_meV_per_atom": 168, "magnetic_order": "ferromagnetic", "kind_of_order_is_decided_in_this_method": false}, "notes_on_the_results": {"notes": ["The electrons settled in another state when the spectrum was calculated.", "The remaining notes are on the crystal's structure and ground state.", "The magnetic order is undecided, since the lowest states are too close to rank with confidence."]}, "run_times": {"this_calculation": ["r²SCAN+rVV10 single point with independent-particle optics (67 atoms, 72 k-points, 265 bands, k·p interpolation between the k-points, spin-polarised): 2.1 min on 16 vCPUs (AMD EPYC).", "r²SCAN+rVV10 single point with independent-particle optics (67 atoms, 72 k-points, 1 k-point for the optics, 89 empty bands, spin-polarised): 4.5 min on 16 vCPUs (AMD EPYC).", "Together these used 1.8 vCPU-hours."]}}